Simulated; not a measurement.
{"formula": "Ba3NdRu2O9", "space_group": "P6_3/mmc", "property": "infrared spectrum", "method": {"name": "r²SCAN, from the harmonic vibrations at Γ and the Born charges, with those charges from Berry phases, and with the electronic permittivity in PBEsol+U (U = 3.5 eV on Ru)", "program": "our DFT code", "known_error": "In our tests of r²SCAN on 200 measured infrared and Raman lines of 41 crystals, half of the frequencies were within 1.6% and nine in ten within 7%, soft ones worst, but no intensity was compared with a measurement; none of those tests used our PAW files with 4f in the core or was on a magnet."}, "notes": ["By symmetry, the optical modes are 5A1g + 6E1g + 8E2g, seen in Raman spectra alone; 6A2u + 8E1u, seen in infrared spectra alone; and A1u + 2A2g + 6B1g + 2B1u + B2g + 6B2u + 7E2u, seen in neither.", "Only a few kinds of bond are examined in naming a mode's motion, so it may also stretch others.", "The magnetic order has less symmetry than the atoms, and the modes are averaged over its domains, so any splitting that it causes is left out.", "The lines are at their harmonic, transverse frequencies, and a negative one is imaginary. Stability away from Γ wasn't calculated. Intensities are areas, averaged over directions and for a mole of the formula as it's written. A relative one has the largest as 100, and is null where symmetry forbids the line. Brackets give the direction of the field that is absorbed. Only the main shares of the kinetic energy are given.", "The remaining notes are on the crystal's structure and ground state.", "Nd is calculated as trivalent, with its 4f electrons held in the core, so their moment and levels are left out. Its PAW file is pslibrary's, regenerated with an added f projector that was set by agreement with VASP.", "r²SCAN can choose the wrong magnetic order, or give one to a crystal that really has none."], "caution": "Some of these results are doubtful; see the notes after them.", "values": {"infrared_active_lines": 14, "strongest_line_cm-1": null, "as_calculated_for_the_unstable_structure": {"strongest_line_cm-1": 600, "its_intensity_km_per_mol": 5119, "total_intensity_km_per_mol": 17459, "highest_polar_longitudinal_frequency_cm-1": 715, "lines": [{"frequency_cm-1": -40, "symmetry": "A2g", "relative_intensity": null, "raman_active": false, "kinetic_energy": "O 100%", "motion": "turns Ru₂O₉ groups"}, {"frequency_cm-1": 52, "symmetry": "E2u", "relative_intensity": null, "raman_active": false, "kinetic_energy": "O 32%, Ba 25%, Nd 25%"}, {"frequency_cm-1": 53, "symmetry": "B1g", "relative_intensity": null, "raman_active": false, "kinetic_energy": "Ba 94%"}, {"frequency_cm-1": 53, "symmetry": "E1g", "relative_intensity": null, "raman_active": true, "kinetic_energy": "O 74%, Ru 18%", "motion": "turns Ru₂O₉ groups"}, {"frequency_cm-1": 56, "symmetry": "E2g", "relative_intensity": null, "raman_active": true, "kinetic_energy": "Ba 78%"}, {"frequency_cm-1": 70, "symmetry": "B1u", "relative_intensity": null, "raman_active": false, "kinetic_energy": "O 100%", "motion": "turns Ru₂O₉ groups"}, {"frequency_cm-1": 70, "symmetry": "A2u (∥ c)", "relative_intensity": 4, "raman_active": false, "kinetic_energy": "Ba 72%"}, {"frequency_cm-1": 81, "symmetry": "A1g", "relative_intensity": null, "raman_active": true, "kinetic_energy": "Ba 99%"}, {"frequency_cm-1": 88, "symmetry": "B2u", "relative_intensity": null, "raman_active": false, "kinetic_energy": "Ba 99%"}, {"frequency_cm-1": 88, "symmetry": "E2u", "relative_intensity": null, "raman_active": false, "kinetic_energy": "Ba 71%, O 23%"}, {"frequency_cm-1": 89, "symmetry": "E1u (⊥ c)", "relative_intensity": 2, "raman_active": false, "kinetic_energy": "Ba 87%"}, {"frequency_cm-1": 89, "symmetry": "E1g", "relative_intensity": null, "raman_active": true, "kinetic_energy": "Ba 91%"}, {"frequency_cm-1": 98, "symmetry": "E2g", "relative_intensity": null, "raman_active": true, "kinetic_energy": "Ba 99%"}, {"frequency_cm-1": 101, "symmetry": "E1u (⊥ c)", "relative_intensity": 16, "raman_active": false, "kinetic_energy": "Ba 62%, O 20%"}, {"frequency_cm-1": 103, "symmetry": "A2u (∥ c)", "relative_intensity": 3, "raman_active": false, "kinetic_energy": "Ba 75%, Ru 15%"}, {"frequency_cm-1": 103, "symmetry": "B1g", "relative_intensity": null, "raman_active": false, "kinetic_energy": "Ba 99%"}, {"frequency_cm-1": 112, "symmetry": "E2g", "relative_intensity": null, "raman_active": true, "kinetic_energy": "O 62%, Ba 21%, Ru 18%"}, {"frequency_cm-1": 125, "symmetry": "B2g", "relative_intensity": null, "raman_active": false, "kinetic_energy": "O 100%", "motion": "bends Ru₂O₉ groups"}, {"frequency_cm-1": 148, "symmetry": "B1g", "relative_intensity": null, "raman_active": false, "kinetic_energy": "Ru 70%, O 24%", "motion": "shifts Ru₂O₉ groups"}, {"frequency_cm-1": 154, "symmetry": "B2u", "relative_intensity": null, "raman_active": false, "kinetic_energy": "Nd 79%"}, {"frequency_cm-1": 155, "symmetry": "A1u", "relative_intensity": null, "raman_active": false, "kinetic_energy": "O 100%", "motion": "bends Ru₂O₉ groups"}, {"frequency_cm-1": 161, "symmetry": "E2g", "relative_intensity": null, "raman_active": true, "kinetic_energy": "O 72%, Ru 26%", "motion": "bends Ru₂O₉ groups"}, {"frequency_cm-1": 168, "symmetry": "E1u (⊥ c)", "relative_intensity": 10, "raman_active": false, "kinetic_energy": "O 80%", "motion": "bends Ru₂O₉ groups"}, {"frequency_cm-1": 172, "symmetry": "E2u", "relative_intensity": null, "raman_active": false, "kinetic_energy": "Nd 68%, O 27%"}, {"frequency_cm-1": 184, "symmetry": "E1u (⊥ c)", "relative_intensity": 18, "raman_active": false, "kinetic_energy": "Nd 56%, O 35%"}, {"frequency_cm-1": 191, "symmetry": "A2u (∥ c)", "relative_intensity": 18, "raman_active": false, "kinetic_energy": "Nd 74%"}, {"frequency_cm-1": 238, "symmetry": "A2g", "relative_intensity": null, "raman_active": false, "kinetic_energy": "O 100%", "motion": "bends Ru₂O₉ groups"}, {"frequency_cm-1": 242, "symmetry": "B1u", "relative_intensity": null, "raman_active": false, "kinetic_energy": "O 100%", "motion": "bends Ru₂O₉ groups"}, {"frequency_cm-1": 246, "symmetry": "E2u", "relative_intensity": null, "raman_active": false, "kinetic_energy": "O 83%", "motion": "bends Ru₂O₉ groups"}, {"frequency_cm-1": 253, "symmetry": "E1g", "relative_intensity": null, "raman_active": true, "kinetic_energy": "Ru 61%, O 39%", "motion": "bends Ru₂O₉ groups"}, {"frequency_cm-1": 274, "symmetry": "E1u (⊥ c)", "relative_intensity": 6, "raman_active": false, "kinetic_energy": "O 85%", "motion": "bends Ru₂O₉ groups"}, {"frequency_cm-1": 279, "symmetry": "A1g", "relative_intensity": null, "raman_active": true, "kinetic_energy": "Ru 51%, O 49%", "motion": "bends Ru₂O₉ groups"}, {"frequency_cm-1": 283, "symmetry": "E2u", "relative_intensity": null, "raman_active": false, "kinetic_energy": "Ru 56%, O 41%", "motion": "bends Ru₂O₉ groups"}, {"frequency_cm-1": 297, "symmetry": "B2u", "relative_intensity": null, "raman_active": false, "kinetic_energy": "Ru 42%, O 39%, Nd 18%", "motion": "bends Ru₂O₉ groups"}, {"frequency_cm-1": 304, "symmetry": "E2g", "relative_intensity": null, "raman_active": true, "kinetic_energy": "O 87%", "motion": "bends Ru₂O₉ groups"}, {"frequency_cm-1": 310, "symmetry": "E1g", "relative_intensity": null, "raman_active": true, "kinetic_energy": "O 84%, Ru 15%", "motion": "bends Ru₂O₉ groups"}, {"frequency_cm-1": 321, "symmetry": "A2u (∥ c)", "relative_intensity": 17, "raman_active": false, "kinetic_energy": "O 70%, Ru 29%", "motion": "bends Ru₂O₉ groups"}, {"frequency_cm-1": 345, "symmetry": "E2g", "relative_intensity": null, "raman_active": true, "kinetic_energy": "O 88%", "motion": "bends Ru₂O₉ groups"}, {"frequency_cm-1": 346, "symmetry": "E1u (⊥ c)", "relative_intensity": 4, "raman_active": false, "kinetic_energy": "O 85%", "motion": "bends Ru₂O₉ groups"}, {"frequency_cm-1": 351, "symmetry": "B1g", "relative_intensity": null, "raman_active": false, "kinetic_energy": "O 91%", "motion": "bends Ru₂O₉ groups"}, {"frequency_cm-1": 385, "symmetry": "B2u", "relative_intensity": null, "raman_active": false, "kinetic_energy": "O 63%, Ru 36%", "motion": "bends Ru₂O₉ groups"}, {"frequency_cm-1": 396, "symmetry": "A1g", "relative_intensity": null, "raman_active": true, "kinetic_energy": "O 61%, Ru 39%", "motion": "bends Ru₂O₉ groups"}, {"frequency_cm-1": 400, "symmetry": "E2u", "relative_intensity": null, "raman_active": false, "kinetic_energy": "O 100%", "motion": "stretches Ru–O antisymmetrically"}, {"frequency_cm-1": 401, "symmetry": "E1g", "relative_intensity": null, "raman_active": true, "kinetic_energy": "O 100%", "motion": "stretches Ru–O antisymmetrically"}, {"frequency_cm-1": 463, "symmetry": "A2u (∥ c)", "relative_intensity": 31, "raman_active": false, "kinetic_energy": "O 83%, Ru 16%", "motion": "stretches Ru–O"}, {"frequency_cm-1": 501, "symmetry": "E1u (⊥ c)", "relative_intensity": 49, "raman_active": false, "kinetic_energy": "O 82%, Ru 18%", "motion": "stretches Ru–O"}, {"frequency_cm-1": 501, "symmetry": "E2g", "relative_intensity": null, "raman_active": true, "kinetic_energy": "O 83%, Ru 17%", "motion": "stretches Ru–O"}, {"frequency_cm-1": 502, "symmetry": "B1g", "relative_intensity": null, "raman_active": false, "kinetic_energy": "O 86%", "motion": "stretches Ru–O"}, {"frequency_cm-1": 577, "symmetry": "B2u", "relative_intensity": null, "raman_active": false, "kinetic_energy": "O 92%", "motion": "stretches Ru–O symmetrically"}, {"frequency_cm-1": 578, "symmetry": "A1g", "relative_intensity": null, "raman_active": true, "kinetic_energy": "O 94%", "motion": "stretches Ru–O symmetrically"}, {"frequency_cm-1": 581, "symmetry": "E2u", "relative_intensity": null, "raman_active": false, "kinetic_energy": "O 94%", "motion": "stretches Ru–O antisymmetrically"}, {"frequency_cm-1": 600, "symmetry": "E1u (⊥ c)", "relative_intensity": 100, "raman_active": false, "kinetic_energy": "O 94%", "motion": "stretches Ru–O antisymmetrically"}, {"frequency_cm-1": 612, "symmetry": "E1g", "relative_intensity": null, "raman_active": true, "kinetic_energy": "O 95%", "motion": "stretches Ru–O antisymmetrically"}, {"frequency_cm-1": 628, "symmetry": "E2g", "relative_intensity": null, "raman_active": true, "kinetic_energy": "O 95%", "motion": "stretches Ru–O antisymmetrically"}, {"frequency_cm-1": 644, "symmetry": "A2u (∥ c)", "relative_intensity": 65, "raman_active": false, "kinetic_energy": "O 98%", "motion": "stretches Ru–O symmetrically"}, {"frequency_cm-1": 740, "symmetry": "B2u", "relative_intensity": null, "raman_active": false, "kinetic_energy": "O 93%", "motion": "stretches Ru–O symmetrically"}, {"frequency_cm-1": 787, "symmetry": "B1g", "relative_intensity": null, "raman_active": false, "kinetic_energy": "O 95%", "motion": "stretches Ru–O symmetrically"}, {"frequency_cm-1": 793, "symmetry": "A1g", "relative_intensity": null, "raman_active": true, "kinetic_energy": "O 95%", "motion": "stretches Ru–O symmetrically"}]}}, "structure": {"cell": {"a": 5.954, "c": 14.896}, "sites": [["Ba", "2b", 0, 0, 0.25], ["Ba", "4f", "1/3", "2/3", 0.1075], ["Nd", "2a", 0, 0, 0], ["Ru", "4f", "1/3", "2/3", 0.6642], ["O", "6h", 0.5106, 0.0212, 0.25], ["O", "12k", 0.1775, 0.355, 0.594]], "relaxed_in": "r²SCAN", "starting_structure": "a measured one from the Crystallography Open Database"}, "ground_state": {"method": "r²SCAN", "program": "our DFT code", "energy_above_hull_meV_per_atom": 0, "magnetic_order_without_4f_moments": "antiferromagnetic"}, "notes_on_the_results": {"notes": ["HSE06 gave no electronic permittivity. One of its runs stopped before its end. So PBEsol stood in for HSE06, with a U of 3.5 eV on Ru. In our tests PBEsol+U's value was 8 to 34% above HSE06's in seven magnets, and 81% in one with a narrow gap, so it doesn't compare well with another crystal's in HSE06.", "No line or strength counts as a value, since the structure is unstable.", "The Born charges, as means over directions and each element's atoms, are 2.76 for Ba, 6.14 for Nd, 4.58 for Ru and −2.62 for O. A line's dipole needn't follow from the mean Born charges, since their principal values run from 1.54 to 2.97 for Ba and from −5.28 to −1.52 for O.", "An imaginary frequency means that in r²SCAN the crystal would distort along that vibration. Moving the atoms along the vibration at 40i cm⁻¹ would lower the space group to P6_3/m.", "The remaining notes are on the crystal's structure and ground state.", "Without a U, the gap in r²SCAN of a compound with moments on an open d shell can be several times too narrow.", "The ground state leaves out spin–orbit coupling, which is strong on Ru, and can change or remove the moments, and with them the order and any gap."]}, "run_times": {"this_property": ["Our DFT code, r²SCAN finite-difference Γ-point phonons with their ground state (60 atoms, 40 k-points, spin-polarised): 4.2 h on 16 vCPUs (AMD EPYC).", "Our DFT code, r²SCAN single point with Berry-phase polarisation, 31 runs (60 atoms, 84 k-points, spin-polarised): 53 s to 5.5 min each on 16 vCPUs (AMD EPYC), summing to 1.8 h.", "Our DFT code, HSE06 single point (60 atoms, 12 k-points, spin-polarised): 3.0 h on 16 vCPUs (AMD EPYC).", "Our DFT code, HSE06 DFPT permittivity and Born charges with their ground state, unfinished (60 atoms, 12 k-points, spin-polarised): 10 h on 32 vCPUs (AMD EPYC).", "Our DFT code, PBEsol+U single point, 2 runs (60 atoms, spin-polarised): 35 s (12 k-points) and 63 s (40 k-points) on 16 vCPUs (AMD EPYC).", "Our DFT code, PBEsol+U single point with band energies, 2 runs (60 atoms, 40 k-points, spin-polarised): 84 s (bands at 8 k-points) and 3.6 min (bands at 53 k-points) on 16 vCPUs (AMD EPYC).", "Our DFT code, PBEsol+U DFPT permittivity and Born charges with their ground state (60 atoms, 36 k-points, 192-point k-mesh for the field's response in a reduced basis, spin-polarised): 41 min on 32 vCPUs (Intel Xeon).", "Together these used 488 vCPU-hours."]}}